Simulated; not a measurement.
{"formula": "Cu19Ge16", "space_group": "P1", "property": "electric field gradients and quadrupole couplings", "method": {"name": "r²SCAN", "program": "dft", "known_error": "In our tests on 74 crystals, 83 quadrupole couplings of various elements lay typically 10% from the measured ones, and within 25% four times in five, though small ones can be far off."}, "notes": ["The gradients are for atoms at rest. Vzz is the tensor's principal value of largest size. A coupling is the size of eQVzz/h, for the isotope's tabulated quadrupole moment Q (Stone, IAEA, INDC(NDS)-0833, 2021). A site's number counts its element's sites in the structure's order."], "caution": "Some of these results are doubtful; see the notes after them.", "structure": {"cell": {"a": 6.77, "b": 9.187, "c": 9.249, "alpha": 115.68, "beta": 90.14, "gamma": 90.1}, "sites": [["Cu", "1a", 0, 0, 0], ["Cu", "1a", -0.0012, 0.2415, 0.2622], ["Cu", "1a", 0.0089, 0.4926, 0.5082], ["Cu", "1a", 0.0138, 0.998, 0.505], ["Cu", "1a", 0.0123, 0.248, 0.7488], ["Cu", "1a", 0.0182, 0.7437, 0.2548], ["Cu", "1a", 0.0252, 0.4981, 0.9964], ["Cu", "1a", 0.1728, 0.745, 0.5081], ["Cu", "1a", 0.3499, 0.6212, 0.1264], ["Cu", "1a", 0.502, 0.8737, 0.6305], ["Cu", "1a", 0.5049, 0.617, 0.3812], ["Cu", "1a", 0.5084, 0.37, 0.1288], ["Cu", "1a", 0.5125, 0.1211, 0.8765], ["Cu", "1a", 0.5166, 0.1245, 0.3796], ["Cu", "1a", 0.5112, 0.8718, 0.1264], ["Cu", "1a", 0.5161, 0.3669, 0.6303], ["Cu", "1a", 0.5257, 0.6175, 0.8809], ["Cu", "1a", 0.6739, 0.1218, 0.128], ["Cu", "1a", 0.999, 0.7467, 0.7527], ["Ge", "1a", 0.1675, 0.4707, 0.2483], ["Ge", "1a", 0.1743, 0.0141, 0.7711], ["Ge", "1a", 0.1721, 0.759, 0.9924], ["Ge", "1a", 0.1825, 0.244, 0.502], ["Ge", "1a", 0.3156, 0.1225, 0.1305], ["Ge", "1a", 0.3467, 0.6127, 0.6462], ["Ge", "1a", 0.3499, 0.355, 0.8622], ["Ge", "1a", 0.3558, 0.891, 0.3841], ["Ge", "1a", 0.6707, 0.8588, 0.8632], ["Ge", "1a", 0.6746, 0.3858, 0.3958], ["Ge", "1a", 0.6833, 0.1166, 0.6268], ["Ge", "1a", 0.7071, 0.6163, 0.1288], ["Ge", "1a", 0.8165, 0.7478, 0.5034], ["Ge", "1a", 0.8475, 0.2622, 0.9949], ["Ge", "1a", 0.8479, 0.4947, 0.7538], ["Ge", "1a", 0.8534, 0.9813, 0.2582]], "relaxed_in": "r²SCAN", "starting_structure": "a guess, made by putting other elements into another crystal's structure, and relaxing or resizing it with learned potentials"}, "values": {"sites": {"Cu1": {"Vzz_1e21_V_per_m2": -2.27, "asymmetry": 0.5, "Vzz_axis": "towards a neighbouring Cu", "isotope": "63Cu", "quadrupole_coupling_size_MHz": 12.1, "highest_NQR_line_MHz": 6.29}, "Cu2": {"Vzz_1e21_V_per_m2": -2.38, "asymmetry": 0.53, "Vzz_axis": "towards a neighbouring Cu", "isotope": "63Cu", "quadrupole_coupling_size_MHz": 12.6, "highest_NQR_line_MHz": 6.62}, "Cu3": {"Vzz_1e21_V_per_m2": -2.5, "asymmetry": 0.41, "Vzz_axis": "towards a neighbouring Cu", "isotope": "63Cu", "quadrupole_coupling_size_MHz": 13.3, "highest_NQR_line_MHz": 6.83}, "Cu4": {"Vzz_1e21_V_per_m2": -2.5, "asymmetry": 0.33, "Vzz_axis": "towards a neighbouring Cu", "isotope": "63Cu", "quadrupole_coupling_size_MHz": 13.3, "highest_NQR_line_MHz": 6.76}, "Cu5": {"Vzz_1e21_V_per_m2": -2.54, "asymmetry": 0.05, "Vzz_axis": "towards a neighbouring Cu", "isotope": "63Cu", "quadrupole_coupling_size_MHz": 13.5, "highest_NQR_line_MHz": 6.77}, "Cu6": {"Vzz_1e21_V_per_m2": -2.12, "asymmetry": 0.63, "Vzz_axis": "towards a neighbouring Cu", "isotope": "63Cu", "quadrupole_coupling_size_MHz": 11.3, "highest_NQR_line_MHz": 6.0}, "Cu7": {"Vzz_1e21_V_per_m2": -2.37, "asymmetry": 0.45, "Vzz_axis": "towards a neighbouring Cu", "isotope": "63Cu", "quadrupole_coupling_size_MHz": 12.6, "highest_NQR_line_MHz": 6.52}, "Cu8": {"Vzz_1e21_V_per_m2": 1.0, "asymmetry": 0.38, "Vzz_axis": "towards a neighbouring Ge", "isotope": "63Cu", "quadrupole_coupling_size_MHz": 5.3, "highest_NQR_line_MHz": 2.71}, "Cu9": {"Vzz_1e21_V_per_m2": 0.97, "asymmetry": 0.27, "Vzz_axis": "at 82° to its shortest bond (to Ge)", "isotope": "63Cu", "quadrupole_coupling_size_MHz": 5.16, "highest_NQR_line_MHz": 2.61}, "Cu10": {"Vzz_1e21_V_per_m2": -2.65, "asymmetry": 0.3, "Vzz_axis": "towards a neighbouring Cu", "isotope": "63Cu", "quadrupole_coupling_size_MHz": 14.1, "highest_NQR_line_MHz": 7.15}, "Cu11": {"Vzz_1e21_V_per_m2": -2.41, "asymmetry": 0.46, "Vzz_axis": "towards a neighbouring Cu", "isotope": "63Cu", "quadrupole_coupling_size_MHz": 12.8, "highest_NQR_line_MHz": 6.63}, "Cu12": {"Vzz_1e21_V_per_m2": -2.67, "asymmetry": 0.65, "Vzz_axis": "at 17° to its shortest bond (to Cu)", "isotope": "63Cu", "quadrupole_coupling_size_MHz": 14.2, "highest_NQR_line_MHz": 7.6}, "Cu13": {"Vzz_1e21_V_per_m2": -2.67, "asymmetry": 0.47, "Vzz_axis": "towards a neighbouring Cu", "isotope": "63Cu", "quadrupole_coupling_size_MHz": 14.2, "highest_NQR_line_MHz": 7.36}, "Cu14": {"Vzz_1e21_V_per_m2": -2.62, "asymmetry": 0.57, "Vzz_axis": "towards a neighbouring Cu", "isotope": "63Cu", "quadrupole_coupling_size_MHz": 14.0, "highest_NQR_line_MHz": 7.34}, "Cu15": {"Vzz_1e21_V_per_m2": -2.59, "asymmetry": 0.85, "Vzz_axis": "at 20° to its shortest bond (to Cu)", "isotope": "63Cu", "quadrupole_coupling_size_MHz": 13.8, "highest_NQR_line_MHz": 7.67}, "Cu16": {"Vzz_1e21_V_per_m2": -2.65, "asymmetry": 0.12, "Vzz_axis": "towards a neighbouring Cu", "isotope": "63Cu", "quadrupole_coupling_size_MHz": 14.1, "highest_NQR_line_MHz": 7.05}, "Cu17": {"Vzz_1e21_V_per_m2": -2.47, "asymmetry": 0.46, "Vzz_axis": "towards a neighbouring Cu", "isotope": "63Cu", "quadrupole_coupling_size_MHz": 13.1, "highest_NQR_line_MHz": 6.79}, "Cu18": {"Vzz_1e21_V_per_m2": 0.89, "asymmetry": 0.28, "Vzz_axis": "towards a neighbouring Ge", "isotope": "63Cu", "quadrupole_coupling_size_MHz": 4.74, "highest_NQR_line_MHz": 2.4}, "Cu19": {"Vzz_1e21_V_per_m2": -2.42, "asymmetry": 0.29, "Vzz_axis": "towards a neighbouring Cu", "isotope": "63Cu", "quadrupole_coupling_size_MHz": 12.9, "highest_NQR_line_MHz": 6.52}, "Ge1": {"Vzz_1e21_V_per_m2": -7.19, "asymmetry": 0.23, "isotope": "73Ge", "quadrupole_coupling_size_MHz": 34.1, "highest_NQR_line_MHz": 5.65}, "Ge2": {"Vzz_1e21_V_per_m2": 3.21, "asymmetry": 0.18, "isotope": "73Ge", "quadrupole_coupling_size_MHz": 15.2, "highest_NQR_line_MHz": 2.53}, "Ge3": {"Vzz_1e21_V_per_m2": -8.91, "asymmetry": 0.4, "isotope": "73Ge", "quadrupole_coupling_size_MHz": 42.2, "highest_NQR_line_MHz": 6.95}, "Ge4": {"Vzz_1e21_V_per_m2": 5.48, "asymmetry": 0.01, "isotope": "73Ge", "quadrupole_coupling_size_MHz": 26.0, "highest_NQR_line_MHz": 4.33}, "Ge5": {"Vzz_1e21_V_per_m2": -9.85, "asymmetry": 0.33, "isotope": "73Ge", "quadrupole_coupling_size_MHz": 46.7, "highest_NQR_line_MHz": 7.71}, "Ge6": {"Vzz_1e21_V_per_m2": -9.88, "asymmetry": 0.22, "isotope": "73Ge", "quadrupole_coupling_size_MHz": 46.8, "highest_NQR_line_MHz": 7.77}, "Ge7": {"Vzz_1e21_V_per_m2": 3.76, "asymmetry": 0.23, "isotope": "73Ge", "quadrupole_coupling_size_MHz": 17.8, "highest_NQR_line_MHz": 2.96}, "Ge8": {"Vzz_1e21_V_per_m2": -7.81, "asymmetry": 0.22, "isotope": "73Ge", "quadrupole_coupling_size_MHz": 37.0, "highest_NQR_line_MHz": 6.15}, "Ge9": {"Vzz_1e21_V_per_m2": 2.86, "asymmetry": 0.44, "isotope": "73Ge", "quadrupole_coupling_size_MHz": 13.5, "highest_NQR_line_MHz": 2.22}, "Ge10": {"Vzz_1e21_V_per_m2": 3.25, "asymmetry": 0.21, "isotope": "73Ge", "quadrupole_coupling_size_MHz": 15.4, "highest_NQR_line_MHz": 2.56}, "Ge11": {"Vzz_1e21_V_per_m2": 5.42, "asymmetry": 0.27, "isotope": "73Ge", "quadrupole_coupling_size_MHz": 25.7, "highest_NQR_line_MHz": 4.25}, "Ge12": {"Vzz_1e21_V_per_m2": -9.98, "asymmetry": 0.16, "isotope": "73Ge", "quadrupole_coupling_size_MHz": 47.3, "highest_NQR_line_MHz": 7.87}, "Ge13": {"Vzz_1e21_V_per_m2": -10.9, "asymmetry": 0.17, "isotope": "73Ge", "quadrupole_coupling_size_MHz": 51.6, "highest_NQR_line_MHz": 8.58}, "Ge14": {"Vzz_1e21_V_per_m2": -9.23, "asymmetry": 0.3, "isotope": "73Ge", "quadrupole_coupling_size_MHz": 43.8, "highest_NQR_line_MHz": 7.24}, "Ge15": {"Vzz_1e21_V_per_m2": 5.97, "asymmetry": 0.08, "isotope": "73Ge", "quadrupole_coupling_size_MHz": 28.3, "highest_NQR_line_MHz": 4.71}, "Ge16": {"Vzz_1e21_V_per_m2": -9.06, "asymmetry": 0.33, "isotope": "73Ge", "quadrupole_coupling_size_MHz": 42.9, "highest_NQR_line_MHz": 7.09}}}, "ground_state": {"method": "r²SCAN", "program": "dft", "energy_above_hull_meV_per_atom": 112, "magnetic_order": "none"}, "notes_on_the_results": {"notes": ["At Cu3, a coarser mesh of k-points changes the gradient by 5%.", "At Cu4, a coarser mesh of k-points changes the gradient by 7%.", "At Cu5, a coarser mesh of k-points changes the gradient by 5%.", "At Cu6, a coarser mesh of k-points changes the gradient by 7%.", "At Cu8, a coarser mesh of k-points changes the gradient by 9%.", "At Cu9, a coarser mesh of k-points changes the gradient by 11%.", "At Cu11, a coarser mesh of k-points changes the gradient by 5%.", "At Cu12, a coarser mesh of k-points changes the gradient by 7%.", "At Cu13, a coarser mesh of k-points changes the gradient by 7%.", "At Cu14, a coarser mesh of k-points changes the gradient by 6%.", "At Cu15, a coarser mesh of k-points changes the gradient by 7%.", "At Cu17, a coarser mesh of k-points changes the gradient by 7%.", "At Cu18, a coarser mesh of k-points changes the gradient by 12%.", "At Cu19, a coarser mesh of k-points changes the gradient by 7%.", "By Löwdin's projections, Cu10's d orbitals hold 9.68 electrons, and dxy + dx²−y² − (dxz + dyz)/2 − dz² is −0.01, with z along the axis of Vzz; Cu12's d orbitals hold 9.70 electrons, and dxy + dx²−y² − (dxz + dyz)/2 − dz² is −0.01, with z along the axis of Vzz; Cu13's d orbitals hold 9.68 electrons, and dxy + dx²−y² − (dxz + dyz)/2 − dz² is −0.01, with z along the axis of Vzz. These counts move charge from anions to cations, so they compare only between sites with like neighbours, and to about 0.03 electron. A positive imbalance makes Vzz more positive, but uneven p orbitals, which aren't counted, often outweigh it.", "At Ge1, Ge2, Ge3, Ge4, Ge5, Ge6, Ge7, Ge8, Ge9, Ge10, Ge11, Ge12, Ge13, Ge14, Ge15 and Ge16, a coarser mesh of k-points may change the gradient by up to a quarter, or by 0.04 × 10²¹ V/m² where it is small.", "Where the asymmetry is near 1, Vzz's sign and axis say little."]}, "run_times": {"this_property": ["r²SCAN single point with electric field gradients, 2 runs (35 atoms): 4.2 min (120 k-points) and 5.8 min (216 k-points) on 16 vCPUs (Intel Xeon).", "r²SCAN single point (35 atoms, 180 k-points): 10 min on 16 vCPUs (Intel Xeon).", "Together these used 5.3 vCPU-hours."]}}